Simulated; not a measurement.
{"formula": "Ru2MoGa", "space_group": "P4/mmm", "property": "plasma frequency and Fermi velocity", "method": {"name": "r²SCAN", "program": "The DFT code and BoltzTraP2 26.3.1", "known_error": "In our tests on 28 metals, its plasma frequencies missed the measured ones by 13% in the median and were mostly too high, most of all in the magnets Fe and FeSn, at 1.7 and 2.6 times the measured."}, "notes": ["BoltzTraP2 interpolated the bands from 324 irreducible k-points. The sums over the Fermi surface are at 300 K, without spin–orbit coupling. The plasma frequency is Drude's, unscreened. All electrons are taken to have one mean free path λ, which isn't calculated. Correlations that make electrons heavier are left out."], "structure": {"cell": {"a": 2.984, "c": 6.291}, "sites": [["Ru", "2g", 0, 0, 0.2607], ["Mo", "1c", 0.5, 0.5, 0], ["Ga", "1d", 0.5, 0.5, 0.5]], "relaxed_in": "r²SCAN", "starting_structure": "a calculated one from the Alexandria database"}, "values": {"plasma_frequency_eV": 5.76, "rms_fermi_velocity_1e5_m_per_s": 5.61, "resistivity_times_mean_free_path_1e-16_ohm_m2": 8.85, "lowest_plasma_frequency_eV": 2.57, "highest_plasma_frequency_eV": 6.81, "resistivity_times_mean_free_path_along_best_axis_1e-16_ohm_m2": 6.29, "resistivity_times_mean_free_path_along_worst_axis_1e-16_ohm_m2": 47.6}, "ground_state": {"method": "r²SCAN", "program": "dft", "energy_above_hull_meV_per_atom": 30, "magnetic_order": "none"}, "notes_on_the_results": {"notes": ["The plasma frequency is 6.81 eV in the ab plane and 2.57 along c, with a root mean square of 5.76. On their own k-mesh, these sums have 0.57 states per eV and atom at the Fermi level.", "The resistivity times λ is 6.29 × 10⁻¹⁶ Ω m² in the ab plane and 47.6 along c, with a harmonic mean of 8.85."]}, "run_times": {"this_property": ["r²SCAN single point with band energies, 3 runs (4 atoms, 784 k-points): from 7 s (bands at 126 k-points) to 10 s (bands at 320 k-points) on 4 vCPUs (AMD EPYC), summing to 26 s.", "BoltzTraP2, band interpolation and Boltzmann transport, 2 runs (4 atoms, 6 bands): 11 s (126 irreducible k-points) and 15 s (324 irreducible k-points) on 4 vCPUs (AMD EPYC).", "Together these used 3.5 vCPU-minutes."]}}